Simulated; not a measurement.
{"material": "amorphous SiO₂/largely crystalline HfO₂ with an oxide layer of 75% Mg and 25% Ba", "family": "dipole layers between amorphous silica and largely crystalline hafnia", "design": {"dopant": "Mg", "codopant": "Ba", "share": 25}, "added_cations_1e14_per_cm2": {"Ba": 1.81, "Mg": 5.44}, "method": "Learned potentials made this structure. NEP89 quenched the two films, and PET-MAD relaxed them, and then, with every mass set to 25 u, melted the middle of the stack at 5000 K, held it at 3200 K for 4.5 ps, cooled it to 1400 K in 9 ps and then to 100 K, and relaxed it. r²SCAN at 500 eV (PAW, Γ point, dipole correction) then relaxed it for up to 12 steps, towards 0.12 eV/Å. Atoms tagged 0 stayed where the potentials put them, and those tagged 2 moved as one body. The undoped stacks' and crystalline oxides' values were calculated beforehand in the DFT code, with the same PAW files. A threshold shift is the vacuum step of a blank, which is the same stack with a layer of HfO₂, less this stack's.", "check_against_measurements": "This method missed its check: for six elements, differences between mean shifts were 0.32 V off, where 0.25 was allowed and predicting no change gives 0.44. That supports a large change's direction, and not its size. The other quantities are unchecked. No measured shift was compared for Ba.", "limits": "There is no silicon channel, gate metal or fixed charge, and the layer was put at the interface by hand. The potentials have no explicit long-range electrostatics. PET-MAD's energies favour large dipoles more than r²SCAN's do, so it probably exaggerates differences between layers. The slab's free faces can set its gap. The melt's height is fixed by an assumed volume for each oxide, which the added thickness mostly repeats.", "note": "This is one small glass. Its step scatters from glass to glass by 0.6 to 1.2 V, depending on the layer, so only the mean of many is a prediction. A state's shares are as the DFT code divides it among the atoms, and another division would give other shares.", "zero_of_the_shifts": "The blank only adds HfO₂ to HfO₂, which should shift nothing, yet its vacuum step lies 0.26 ± 0.05 V from that of the stack with no layer, for an unknown cause. So the zero of these shifts is unsure by about that much, and those from the blank were mostly more negative than the measured ones.", "threshold_shift_of_all_cells_V": {"mean": -0.705, "standard_error": 0.079, "cells": 128, "mean_from_the_stack_with_no_layer": -0.441}, "r2SCAN": {"vacuum_step_hafnia_less_silica_eV": -1.159, "slab_gap_eV": 3.282, "highest_filled_state_shares": {"O": 0.93, "Si": 0.0, "Hf": 0.0, "Mg": 0.04, "Ba": 0.02}, "lowest_empty_state_shares": {"O": 0.4, "Si": 0.0, "Hf": 0.6, "Mg": 0.0, "Ba": 0.0}, "threshold_shift_V": -0.543, "largest_force_left_eV_per_angstrom": 0.101, "dopants": {"Ba": {"effective_coordination_number": 6.1, "oxygen_bond_angstrom": 2.869, "share_of_its_oxygens_on_Si": 0.6, "share_of_its_oxygens_on_Hf": 0.47}, "Mg": {"effective_coordination_number": 3.5, "oxygen_bond_angstrom": 1.945, "share_of_its_oxygens_on_Si": 0.72, "share_of_its_oxygens_on_Hf": 0.33}}, "Si_O_Si_bridges": 41, "oxygens_on_one_Si": 14, "O_O_bonds": 0}, "structure_from_the_learned_potentials": {"cell_angstrom": [10.5, 10.5, 28.0], "elements": "O O O O O Si Si Si Si O Si Si O O O O O O O O Si Si O O Si Si O O O O Si O O Si Si O O Si O O Si Si Si Si O Si O O O O O O Si Si O O O Si O O O O O Si O O O O O Si O O Hf O Hf Hf Hf Hf O O O O O O O O O O O Hf O O O O O O O O O O O O O O Hf Hf Hf O O O O O Hf Hf Hf O O O O O Hf Hf Hf Hf Hf Hf O Hf O Hf Hf O O O O O Hf Hf O O Hf O O O O Mg Ba Mg Ba O Mg O O Mg O O Mg O O Mg", "tags": "0110100111100100111001010110001111000011111110111000011100000000001110012211112111212112212221211212122112122121212112121221222211221111212221121111111111111111", "positions_angstrom": [[1.5, 6.109, 8.395], [0.606, 0.175, 11.584], [1.535, 0.026, 13.952], [9.453, 1.032, 5.068], [10.432, 8.573, 13.318], [4.208, 8.184, 6.073], [9.647, 2.476, 5.863], [7.256, 0.6, 13.387], [1.031, 9.52, 12.696], [3.596, 9.508, 10.147], [7.044, 4.411, 9.358], [3.072, 6.487, 8.262], [7.533, 4.379, 7.764], [7.464, 9.628, 12.729], [8.498, 3.562, 5.45], [2.8, 2.696, 7.387], [1.886, 1.346, 9.511], [8.193, 7.035, 11.733], [5.223, 7.446, 12.287], [9.347, 2.106, 7.426], [7.524, 4.675, 6.178], [9.134, 5.991, 10.94], [7.769, 8.031, 7.507], [5.896, 5.449, 9.694], [6.704, 9.218, 7.537], [0.378, 7.232, 8.68], [4.102, 9.598, 13.003], [3.265, 4.152, 5.303], [8.193, 6.123, 5.793], [9.105, 8.671, 5.267], [0.636, 3.824, 12.021], [4.368, 2.452, 11.202], [9.612, 0.68, 9.504], [5.92, 2.001, 11.001], [9.963, 10.041, 5.579], [0.976, 9.902, 5.06], [5.645, 8.907, 6.352], [2.952, 1.328, 8.252], [5.88, 0.395, 10.637], [10.406, 5.294, 11.749], [4.469, 8.173, 13.561], [2.516, 8.343, 10.332], [0.456, 1.21, 10.331], [3.724, 3.404, 12.422], [9.801, 6.898, 9.781], [2.338, 2.895, 5.83], [0.267, 3.454, 13.525], [3.358, 6.924, 9.887], [8.367, 4.754, 10.25], [3.351, 7.867, 7.426], [0.69, 3.065, 5.698], [9.98, 10.101, 7.202], [4.397, 5.188, 5.941], [4.918, 10.172, 9.589], [5.924, 9.037, 8.979], [2.273, 3.975, 11.879], [5.934, 4.643, 5.738], [2.359, 10.478, 5.675], [3.961, 5.355, 7.509], [3.424, 9.337, 5.253], [2.252, 0.192, 7.307], [2.692, 1.472, 5.08], [4.458, 0.77, 8.515], [8.807, 7.499, 6.4], [10.143, 7.243, 7.263], [4.354, 6.725, 5.326], [1.278, 8.474, 9.271], [0.146, 2.685, 10.946], [6.64, 2.866, 9.84], [9.003, 0.622, 7.983], [7.481, 0.161, 7.553], [1.971, 8.439, 11.834], [3.949, 4.992, 22.511], [5.099, 3.241, 22.936], [7.71, 8.569, 18.702], [3.466, 8.84, 18.95], [0.332, 8.59, 18.328], [1.675, 10.473, 16.048], [10.349, 3.25, 22.94], [0.223, 9.214, 16.46], [4.167, 0.173, 18.927], [1.605, 3.25, 19.272], [2.657, 3.248, 22.887], [7.548, 4.843, 17.508], [5.42, 4.992, 21.122], [9.165, 2.523, 18.533], [6.73, 6.667, 19.292], [5.418, 8.494, 21.12], [10.346, 10.249, 22.935], [5.686, 10.065, 16.286], [7.904, 10.248, 22.885], [7.946, 8.498, 20.928], [5.42, 1.495, 21.117], [2.404, 8.511, 17.283], [2.654, 10.245, 22.882], [9.263, 7.109, 18.459], [8.454, 6.703, 14.729], [2.698, 1.5, 20.928], [4.765, 4.614, 12.611], [2.696, 8.499, 20.923], [7.328, 8.841, 16.778], [5.096, 10.244, 22.932], [5.094, 6.742, 22.935], [2.119, 1.455, 17.54], [5.638, 5.151, 18.378], [1.284, 10.25, 21.41], [3.346, 1.938, 18.967], [7.947, 4.996, 20.93], [10.345, 6.746, 22.936], [5.463, 8.226, 14.938], [7.902, 6.751, 22.886], [8.547, 1.205, 14.061], [6.538, 3.244, 21.41], [7.433, 1.562, 18.747], [1.288, 3.251, 21.412], [3.254, 7.335, 14.352], [2.43, 5.729, 16.642], [7.949, 1.5, 20.929], [3.719, 0.001, 15.814], [7.906, 3.248, 22.887], [2.329, 5.247, 18.554], [3.947, 8.493, 22.508], [9.197, 8.497, 22.513], [8.914, 5.19, 18.763], [6.534, 6.744, 21.411], [9.2, 4.996, 22.514], [2.653, 6.749, 22.878], [3.952, 1.494, 22.511], [1.316, 6.842, 19.288], [0.368, 2.646, 17.64], [6.535, 10.245, 21.41], [0.169, 8.499, 21.123], [6.477, 3.238, 19.311], [4.027, 3.792, 18.392], [3.979, 6.476, 18.709], [5.423, 5.833, 16.457], [9.201, 1.499, 22.514], [3.84, 7.17, 16.306], [0.17, 1.503, 21.124], [2.698, 4.994, 20.926], [1.283, 6.748, 21.407], [1.552, 9.899, 19.302], [6.438, 1.282, 17.081], [0.168, 4.998, 21.121], [6.01, 0.582, 14.471], [6.734, 8.359, 11.452], [6.204, 3.493, 14.686], [10.357, 1.666, 14.07], [0.387, 6.154, 14.691], [6.736, 1.897, 12.404], [3.95, 0.669, 13.962], [4.909, 8.554, 17.516], [9.279, 9.764, 18.76], [4.818, 5.911, 11.19], [3.723, 2.548, 13.78], [0.107, 4.654, 17.693], [8.61, 8.099, 13.415], [6.723, 10.238, 19.35], [0.331, 1.62, 15.941], [6.966, 7.119, 15.799]]}, "structure_after_r2SCAN": {"cell_angstrom": [10.5, 10.5, 28.0], "elements": "O O O O O Si Si Si Si O Si Si O O O O O O O O Si Si O O Si Si O O O O Si O O Si Si O O Si O O Si Si Si Si O Si O O O O O O Si Si O O O Si O O O O O Si O O O O O Si O O Hf O Hf Hf Hf Hf O O O O O O O O O O O Hf O O O O O O O O O O O O O O Hf Hf Hf O O O O O Hf Hf Hf O O O O O Hf Hf Hf Hf Hf Hf O Hf O Hf Hf O O O O O Hf Hf O O Hf O O O O Mg Ba Mg Ba O Mg O O Mg O O Mg O O Mg", "tags": "0110100111100100111001010110001111000011111110111000011100000000001110012211112111212112212221211212122112122121212112121221222211221111212221121111111111111111", "positions_angstrom": [[1.5, 6.109, 8.395], [0.649, 0.125, 11.535], [1.687, 0.015, 13.852], [9.453, 1.032, 5.068], [10.524, 8.569, 13.299], [4.208, 8.184, 6.073], [9.647, 2.476, 5.863], [7.399, 0.594, 13.273], [1.113, 9.501, 12.651], [3.593, 9.51, 10.106], [7.075, 4.396, 9.347], [3.072, 6.487, 8.262], [7.533, 4.379, 7.764], [7.591, 9.621, 12.611], [8.498, 3.562, 5.45], [2.8, 2.696, 7.387], [1.891, 1.349, 9.504], [8.252, 6.984, 11.722], [5.339, 7.424, 12.202], [9.347, 2.106, 7.426], [7.524, 4.675, 6.178], [9.178, 5.938, 10.927], [7.769, 8.031, 7.507], [5.937, 5.444, 9.67], [6.704, 9.218, 7.537], [0.38, 7.228, 8.676], [4.24, 9.601, 12.872], [3.265, 4.152, 5.303], [8.193, 6.123, 5.793], [9.105, 8.671, 5.267], [0.711, 3.801, 11.995], [4.439, 2.429, 11.164], [9.616, 0.674, 9.5], [5.987, 1.984, 10.945], [9.963, 10.041, 5.579], [0.976, 9.902, 5.06], [5.645, 8.907, 6.352], [2.952, 1.328, 8.252], [5.926, 0.384, 10.585], [10.465, 5.254, 11.712], [4.608, 8.187, 13.455], [2.539, 8.33, 10.304], [0.469, 1.189, 10.318], [3.789, 3.388, 12.368], [9.804, 6.861, 9.76], [2.338, 2.895, 5.83], [0.413, 3.449, 13.517], [3.376, 6.918, 9.871], [8.401, 4.701, 10.247], [3.351, 7.867, 7.426], [0.69, 3.065, 5.698], [9.98, 10.101, 7.202], [4.397, 5.188, 5.941], [4.925, 10.164, 9.577], [5.918, 9.018, 8.965], [2.342, 3.942, 11.796], [5.934, 4.643, 5.738], [2.359, 10.478, 5.675], [3.961, 5.355, 7.509], [3.424, 9.337, 5.253], [2.252, 0.192, 7.307], [2.692, 1.472, 5.08], [4.458, 0.77, 8.515], [8.807, 7.499, 6.4], [10.143, 7.243, 7.263], [4.354, 6.725, 5.326], [1.281, 8.466, 9.268], [0.167, 2.646, 10.968], [6.672, 2.843, 9.768], [9.003, 0.622, 7.983], [7.481, 0.161, 7.553], [2.039, 8.403, 11.815], [4.175, 4.987, 22.336], [5.325, 3.236, 22.761], [7.915, 8.56, 18.53], [3.677, 8.824, 18.788], [0.53, 8.556, 18.183], [1.858, 10.453, 15.932], [10.575, 3.246, 22.765], [0.437, 9.161, 16.31], [4.378, 0.171, 18.748], [1.809, 3.25, 19.103], [2.883, 3.244, 22.712], [7.755, 4.853, 17.34], [5.646, 4.988, 20.947], [9.385, 2.601, 18.399], [6.929, 6.672, 19.124], [5.645, 8.489, 20.944], [10.572, 10.245, 22.76], [5.875, 10.081, 16.176], [8.13, 10.243, 22.71], [8.172, 8.493, 20.753], [5.646, 1.491, 20.942], [2.607, 8.47, 17.14], [2.88, 10.241, 22.707], [9.468, 7.085, 18.312], [8.629, 6.67, 14.655], [2.924, 1.496, 20.752], [4.821, 4.6, 12.556], [2.923, 8.495, 20.748], [7.517, 8.846, 16.61], [5.322, 10.24, 22.757], [5.32, 6.738, 22.759], [2.317, 1.465, 17.379], [5.846, 5.148, 18.225], [1.511, 10.246, 21.234], [3.554, 1.928, 18.791], [8.174, 4.992, 20.755], [10.571, 6.742, 22.761], [5.621, 8.232, 14.812], [8.129, 6.746, 22.71], [8.695, 1.185, 13.944], [6.764, 3.24, 21.235], [7.673, 1.564, 18.573], [1.514, 3.246, 21.236], [3.396, 7.356, 14.238], [2.658, 5.689, 16.481], [8.175, 1.495, 20.754], [3.9, -0.027, 15.704], [8.132, 3.243, 22.712], [2.547, 5.229, 18.389], [4.173, 8.489, 22.333], [9.423, 8.493, 22.338], [9.126, 5.151, 18.592], [6.76, 6.74, 21.236], [9.426, 4.992, 22.339], [2.879, 6.745, 22.703], [4.178, 1.489, 22.336], [1.539, 6.829, 19.128], [0.578, 2.666, 17.468], [6.762, 10.241, 21.235], [0.395, 8.495, 20.948], [6.709, 3.23, 19.141], [4.237, 3.789, 18.243], [4.183, 6.468, 18.549], [5.605, 5.811, 16.309], [9.427, 1.495, 22.339], [4.027, 7.163, 16.172], [0.396, 1.498, 20.948], [2.924, 4.99, 20.75], [1.509, 6.744, 21.232], [1.761, 9.886, 19.127], [6.657, 1.32, 16.92], [0.395, 4.994, 20.946], [6.156, 0.569, 14.356], [6.841, 8.328, 11.372], [6.293, 3.515, 14.608], [10.506, 1.628, 13.976], [0.575, 6.167, 14.623], [6.858, 1.895, 12.311], [4.094, 0.653, 13.858], [5.128, 8.532, 17.385], [9.487, 9.751, 18.583], [4.856, 5.901, 11.146], [3.793, 2.531, 13.723], [0.32, 4.669, 17.498], [8.715, 8.075, 13.35], [6.946, 10.242, 19.169], [0.471, 1.562, 15.835], [7.127, 7.1, 15.672]]}, "run_times": ["melt and quench of 2 cells with the learned potential PET-MAD, 64 runs (160 atoms): 1,922 to 4,741 s each on 4 vCPUs (AMD EPYC, Intel Xeon).", "r²SCAN relaxation, 128 runs (160 atoms): 96 to 1,049 s each on 16 vCPUs (AMD EPYC, Intel Xeon).", "HSE06 single point, 4 runs (160 atoms): 416 to 700 s each on 16 vCPUs (AMD EPYC, Intel Xeon)."]}